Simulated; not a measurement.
{"formula": "BaW2TeO9", "space_group": "P2_1", "property": "point defect", "of": {"defect": "Ba vacancy"}, "method": {"name": "r²SCAN supercell at one k-point, searched from several starting structures in PBEsol, corrected for its size, and set against HSE06's band edges", "program": "VASP 6.6.1, with our DFT code for the band edges and the permittivity, and pydefect 0.10.1 for the correction"}, "notes": ["Charges from +4 to −2 were calculated, in a supercell of 104 atoms whose images lie 11.6 Å apart. There, at one mean-value k-point, away from Γ, VASP relaxed 62 defect structures with PBEsol, and then, with r²SCAN, the best at each charge that the defect held. A relaxation stops, often at its first step in the second functional, once it is predicted to gain under 4 meV more in the first or 8 meV in the second, and that gain is counted. One that runs out of steps may have up to 50 meV left. The size correction (after Kumagai and Oba) uses a static permittivity of 13 to 23 by axis.", "The band edges are HSE06's, by our DFT code, 4.6 eV apart. Aligned by the mean electrostatic potential, HSE06's valence-band top lies 0.60 eV below r²SCAN's, and its conduction-band bottom 0.42 eV above r²SCAN's, whose gap is 3.59 eV with the supercell's settings. These values leave out spin–orbit coupling, which narrows the ground state's gap by 0.08 eV. Unless it is said below, a deep level stays put while those edges move, so its depth changes by that edge's shift.", "Each charge's spin was chosen at a k-point that splits degenerate levels, and in PBEsol unless another came close there, so a higher one may be the true one. Only the nearest neighbours are listed, so longer bonds may be left out.", "The remaining notes are on the crystal's structure and ground state.", "A real form can lie above another if it is made at high pressure or temperature. DFT can also misrank two forms, as r²SCAN puts rutile above anatase, and hcp Co above bcc.", "In a wide-gap oxide of Ti, V, Nb, Ta, Mo or W, the gap in r²SCAN is typically 0 to 15% below the measured edge of absorption, by our tests."], "caution": "Some of these results are doubtful; see the notes after them.", "values": {"stable_charges": null, "transition_levels": null, "formation_energy_with_fermi_level_at_valence_band_top_eV": null, "formation_energy_with_fermi_level_in_mid_gap_eV": null}, "structure": {"cell": {"a": 5.518, "b": 7.471, "c": 8.914, "beta": 90.38}, "sites": [["Ba", "2a", 0.2339, 0, 0.4372], ["W", "2a", 0.2797, 0.5201, 0.2638], ["W", "2a", 0.2777, 0.6985, 0.8243], ["Te", "2a", 0.1231, 0.2588, 0.9134], ["O", "2a", 0.0117, 0.144, 0.7037], ["O", "2a", 0.0399, 0.4813, 0.8289], ["O", "2a", 0.0494, 0.3413, 0.1254], ["O", "2a", 0.2074, 0.6779, 0.0564], ["O", "2a", 0.2123, 0.7195, 0.6314], ["O", "2a", 0.2692, 0.3719, 0.416], ["O", "2a", 0.4668, 0.9047, 0.8562], ["O", "2a", 0.4826, 0.0463, 0.1712], ["O", "2a", 0.478, 0.6844, 0.3334]], "relaxed_in": "r²SCAN", "starting_structure": "a measured one from the Crystallography Open Database"}, "ground_state": {"method": "r²SCAN", "program": "our DFT code", "energy_above_hull_meV_per_atom": 8, "magnetic_order": "none"}, "notes_on_the_results": {"notes": ["The defect's levels aren't settled, since at a charge of −1 a run didn't finish or didn't settle.", "The study goes on without counting those runs of the defect, so none of the numbers below is settled. As the Fermi level rises through the gap, the defect's charge goes from +2 to −2. (+2/−2) lies 1.50 eV above the valence-band top and 3.11 eV below the conduction-band bottom. It takes more than one electron at once (negative U), and there the charge +1 lies 0.49 eV higher, 0 lies 0.23 eV higher and −1 lies 0.28 eV higher with its hole self-trapped (and its self-interaction taken out).", "At a charge of −2, its 11 nearest O (at first 2.72 to 3.23 Å away) move about 0.1 Å outwards. At a charge of +2, with two unpaired electrons and 97% of the atoms' spin on two O, one O atom nearby moves 1.7 Å towards the site, and then has 1 O at 1.22 Å.", "Formation energy, not settled: 2.05 eV with the Fermi level in mid-gap (0.66 eV at the valence-band top and −2.56 eV at the conduction-band bottom), under the conditions of growth that favour the defect most, with a chemical potential, counted from the element at 0 K, of −6.90 eV for Ba, in equilibrium with O₂ gas at 1000 K and 1 bar, solid WO₃ from the Materials Project and solid BaWO₄ from the Materials Project. Under the conditions that favour it least, it costs 0.49 eV more. Where the energy is below zero, the defect would form until it had moved the Fermi level.", "At a charge of +2 the defect can capture an electron from the conduction-band bottom, which frees 2.62 eV. Its luminescence isn't settled, since its levels aren't, so these numbers are only for information. The atoms then rearrange, by 25.4 amu^½ Å in mass-weighted distance, and give 1.68 eV to phonons, so the emission peaks at 0.94 eV. Of that relaxation, 0.29 eV is the correction for the cell's size, mostly for the ions' polarisation beyond it. The motion and its forces are only those within the cell. An atom moves by 1.5 Å or more, so that distance is too long if a like site lies nearer. By the forces that set off that motion, the phonons' mean energy is 60 meV, and so the Huang–Rhys factor is 28. That makes the band 0.75 eV wide at half its height in the cold, and 0.83 eV at 300 K. The two states' parabolas cross 0.13 eV up, which is the classical barrier to capture without light. Any error in HSE06's gap passes into these energies. This capture is at the level (+2/+1), 1.99 eV above the valence-band top and 2.62 eV below the conduction-band bottom. That isn't among the levels above, since the state at a charge of +1 misses being stable by 0.49 eV where it comes nearest. In that state, with one unpaired electron and 89% of the atoms' spin on two O, one Te atom nearby moves 1.0 Å, and then has 4 O at 1.91 to 2.08 Å, and two O have formed a bond of 1.35 Å.", "At a charge of +2, 0 and −1 at least one starting structure didn't settle, or rearranged the whole cell, and is left out. At a charge of 0 or above, the vacancy's holes can bond the anions around it in many ways. So further starting structures brought those anions together, or moved one towards the empty site. The most promising new structures, if any, were also relaxed in r²SCAN, and count where it finds them clearly lower. A still lower one isn't ruled out.", "These further numbers aren't settled. A state at a charge of +4 isn't counted, since this method can't put a further, loosely held hole on the same footing as the trapped first one. If it is counted, then by r²SCAN's own states, at +4, +3, +2, +1, 0 and −2, without the trapped one, (+4/+2) lies 0.38 eV above the valence-band top.", "The remaining notes are on the crystal's structure and ground state.", "The crystal lies 8 meV per atom above another structure of this formula, in space group Pnma."], "on_the_method": {"known_error": "This sort of defect wasn't checked systematically, but donors' levels deeper than 0.1 eV were 0.4 eV from measured ones on average, and anion vacancies' 0.6 eV; formation energies were 0.5 eV off for Schottky and Frenkel pairs, nearly all in halides, and a like calculation of neutral oxygen vacancies was 0.8 eV off."}}, "run_times": {"this_property": ["Our DFT code, HSE06 single point with band energies (26 atoms, 16 k-points, bands at 5 k-points): 3.2 min on 16 vCPUs (AMD EPYC).", "Our DFT code, r²SCAN single point with band energies (26 atoms, 48 k-points, bands at 4 k-points): 15 s on 16 vCPUs (AMD EPYC).", "Our DFT code, r²SCAN DFPT Γ-point phonons, permittivity and Born charges with their ground state (26 atoms, 24 k-points, further k-points of its own for the field's response): 88 s on 16 vCPUs (AMD EPYC).", "pydefect, finite-size charge corrections, 52 runs: 2 to 10 s each on 4 vCPUs (AMD EPYC), summing to 2.5 min.", "Its runs, timed or not, include those on the perfect crystal, and any on an element, but not those behind its hull of competing phases."]}}